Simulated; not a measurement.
{"formula": "Ba3RhIn", "space_group": "Pm", "property": "magnetic ground state among collinear orders", "method": {"name": "r²SCAN", "program": "dft", "known_error": "On metals with no moment on V to Ni or in an f shell in our tests, it told rightly whether a magnet has a net moment or is an antiferromagnet in 4 of 7, gave moments to 7 of 18 that have no magnetic order, and made weak magnets' moments several times too large. Its competing phases and elements may have used any of our builds. Put on one zero, their energies agreed within 0.13 meV per atom in nine of ten, but about one magnetic run in fifty ended in another state."}, "notes": ["The moments are spins alone, and a site's is that within a sphere whose radius is about 0.4 of its atom's shortest bond.", "A label such as Ba3 counts that element's sites, in the structure's order.", "The polarisation is averaged over about 0.1 eV."], "caution": "Some of these results are doubtful; see the notes after them.", "structure": {"cell": {"a": 8.215, "b": 5.973, "c": 8.244, "beta": 93.85}, "sites": [["Ba", "1a", 0, 0, 0], ["Ba", "1a", 0.0965, 0, 0.5041], ["Ba", "1a", 0.4568, 0, 0.1187], ["Ba", "1a", 0.6269, 0, 0.5786], ["Ba", "1b", 0.3527, 0.5, 0.7776], ["Ba", "1b", 0.8284, 0.5, 0.2541], ["Rh", "1a", 0.7821, 0, 0.2887], ["Rh", "1b", 0.1296, 0.5, 0.0174], ["In", "1b", 0.2961, 0.5, 0.3141], ["In", "1b", 0.8982, 0.5, 0.7641]], "relaxed_in": "r²SCAN", "starting_structure": "a calculated one from the Alexandria database"}, "values": {"magnetic_order": "ferromagnetic", "kind_of_order_is_decided_in_this_method": false, "net_moment_μB_per_formula_unit": 0.33, "magnetisation_T": 0.019, "site_moments_μB": {"Ba3": 0.03, "Ba5": 0.04}, "spin_polarisation_at_fermi_level_percent": 8, "list_of_orders": [{"order": "parallel spins", "energy_meV_per_magnetic_atom": 0}, {"order": "no moments", "energy_meV_per_magnetic_atom": 9.1}]}, "ground_state": {"method": "r²SCAN", "program": "dft", "energy_above_hull_meV_per_atom": 52}, "notes_on_the_results": {"notes": ["By their coarse meshes of k-points, the list's energies can be several meV off.", "The crystal's relaxation moved far from the starting structure.", "The magnetic order is undecided, since no order with opposed spins was tried. The values are for parallel spins. DFT often gives a metal weak moments that the real one lacks, so this one's may not be real.", "This is the lowest state found from two collinear starts. The list's distances and energies, per magnetic atom, are from rougher runs with fewer k-points, on the structure relaxed from parallel spins. With the two compared states relaxed and with the full k-points, the best other state lies 7.5 meV per magnetic atom higher. Most of the moment lies outside the spheres of the atoms that count as magnetic, so these energies aren't couplings between those atoms' spins. The atoms that count as magnetic here are half of the Ba and all of the In."]}}